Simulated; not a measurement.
{"title": "Further dissociation, on bare Ge(100), with buckled dimers (p(2×2)): first ZnEt₂ dissociates at its bond to Et; and in this step the fragment gives Et to the face", "sort": "further dissociation", "process": "Steps of this sort occur in chemical vapour and atomic layer deposition. These molecules and this surface are one of many combinations that were calculated for comparison, and need not be a working process.", "equation": "ZnEt* → Zn* + Et*", "notation": "A star marks what is bound to the surface. Et is ethyl.", "surface": "bare Ge(100), with buckled dimers (p(2×2)), carrying the product of ZnEt₂ → ZnEt* + Et*. Its Zn atom is bonded to one Ge of the face's own", "molecules": ["ZnEt₂, diethylzinc (DEZ)"], "series": [{"series": "on several surfaces: first ZnEt₂ dissociates at its bond to Et; and in this step the fragment gives Et to the face", "what_changes": "the surface", "here": "bare Ge(100), with buckled dimers (p(2×2))"}, {"series": "on bare Ge(100), with buckled dimers (p(2×2)): ZnEt₂ loses one Et after another, the first as it arrives from the gas", "what_changes": "the number of ligands already lost", "here": 1}], "method": {"slab": "The slab was cut from the bulk crystal, with 7 atomic layers and an H-capped back. The lowest 2 layers and their H are held. The cell has r²SCAN+rVV10's own lattice constants. The p(2×2) buckling stands in for the real face's closely related c(4×2). For this record DFT relaxed all but the 32 held atoms of the slab's 87 (ZnGe₅₆C₄H₂₆), in a periodic cell of 11.31 by 11.31 Å at 90° (1.28 nm²) that is 27.5 Å high.", "dft": "Plane-wave PAW DFT in our DFT code, with a cutoff of 510 eV (around which the plane waves fade out), a 2×2 mesh of k-points shifted from Γ by 0.5 and 0.5 of a step, Gaussian smearing of 0.01 eV and a dipole correction. Structures were converged on r²SCAN+rVV10's own forces, to 0.03 eV/Å unless a doubt says otherwise, by our optimiser, in which a learned potential only chooses the next point. Each energy is then a single point with a search for lower electronic states, magnetic ones included. The values in HSE06-D3(BJ), rev-vdW-DF2 and RPBE are such single points on r²SCAN+rVV10's structures, and not those methods' own minima or saddles. RPBE has no dispersion term, so can put a state that dispersion binds, as it does a large adsorbed molecule, far too high.", "search": "Paths were searched with the potential PET-MAD (PET-MAD-S 1.6, learned from r²SCAN without spin), with D3(BJ) added. From 2 choices of reacting atoms it relaxed 217 poses with the bonds half made, tried to climb from 29 of them to saddles, and drove the bonds from 20 other starts, and found 18 paths, repeats included. A second learned potential made 142 further searches for saddles. 9 of the lowest paths were then tried in DFT. The record gives one that runs downhill from the gas if there is one, and otherwise the lowest, preferring those without side reactions. Each saddle has a negative curvature in DFT, and was followed down on both sides. A lower path, or another reaction altogether, may exist.", "zero_point_terms": "They are harmonic, from the vibrations of 17 atoms at and around the reacting bonds, with all the others held. Each is for r²SCAN+rVV10's own states, and needn't suit a method whose value is between others.", "warnings": "The optimiser's points go through the program's interface for dynamics, which can warn of a trajectory's energy whenever the search jumps to an unrelated structure. A real change of electronic state at a given structure shows against its single point, and is then listed as a doubt."}, "known_errors": ["This sort of step hasn't been checked against measurements. Where 17 of our saddles' energies from the gas were set against experiments, mostly for small molecules on silicon and metals, r²SCAN+rVV10 was off by 0.38 eV on average (70% of their mean size), and too low in 16. On the same structures the error was 0.30 eV (55%) in rev-vdW-DF2, 0.28 eV (51%) in RPBE.", "In 97 random steps of this kind, searched with one potential, a second search with twice the tries found a path more than 0.1 eV lower, or one with no barrier, in 16, where barriers averaged 0.9 eV. Three slower ones hadn't ended, and neither search can find a mechanism that wasn't among its routes.", "On our structures, mostly of non-metals, VASP's single points repeated 133 of r²SCAN+rVV10's barriers to 0.008 eV on average (1% of their mean size), and 159 reaction energies to 0.012 eV (1%). A finer k-mesh moved such values by under 0.01 eV on average (under 1%), and by 0.17 eV at most.", "Energies are electronic ones, extrapolated to no smearing, with no zero-point, thermal or entropy terms and no spin–orbit coupling. They hold for this slab and coverage, and the slab's size wasn't varied for this case."], "reacting_bonds": {"site_and_mechanism": "towards a Ge atom bonded to three Ge, with the Zn brought to a Ge atom bonded to three Ge", "bonds_to_form": ["C75–Ge56", "Zn73–Ge54"], "bonds_to_break": ["Zn73–C75"]}, "outcome": "One saddle was found on the path.", "values": [{"quantity": "barrier", "definition": "The energy of the saddle less that of the surface before the step. The path itself starts 0.12 eV above the latter, and no barrier between those two was calculated.", "eV": {"r²SCAN+rVV10": 0.41, "HSE06-D3(BJ)": 0.5, "rev-vdW-DF2": 0.5, "RPBE": 0.83}, "agreement": "The slab's 3 methods with dispersion span 0.09 eV, or 22% of r²SCAN+rVV10's value.", "zero_point_term_to_add_eV": {"r²SCAN+rVV10": -0.02}}, {"quantity": "reverse barrier", "definition": "The energy of the saddle less that of the path's end.", "eV": {"r²SCAN+rVV10": 0.87, "HSE06-D3(BJ)": 0.88, "rev-vdW-DF2": 0.93, "RPBE": 0.97}, "agreement": "The slab's 3 methods with dispersion span 0.06 eV, or 7% of r²SCAN+rVV10's value.", "zero_point_term_to_add_eV": {"r²SCAN+rVV10": -0.04}}, {"quantity": "reaction energy", "definition": "The energy of the path's end less that of the surface before the step. It's negative where the step releases energy. The product is the minimum in which this path ends, and may not be the lowest.", "eV": {"r²SCAN+rVV10": -0.46, "HSE06-D3(BJ)": -0.38, "rev-vdW-DF2": -0.43, "RPBE": -0.14}, "agreement": "The slab's 3 methods with dispersion agree on the sign, and span 0.08 eV, or 17% of r²SCAN+rVV10's value. RPBE, without dispersion, has the same sign as r²SCAN+rVV10.", "zero_point_term_to_add_eV": {"r²SCAN+rVV10": 0.02}}], "rate_constants": {"about": "log₁₀ of rates in s⁻¹ over one saddle at one site, by harmonic transition-state theory. Each takes its method's energies, and r²SCAN+rVV10's quantum vibrations of the atoms that the zero-point terms cover, with those under 50 cm⁻¹ raised to that. The spread is that of the methods with dispersion. It isn't the whole error, since tunnelling, other paths, anharmonic motion and the other atoms' entropy are left out. None is given where a barrier is too low for the theory, or from a molecule that the method binds by under 3kT. They haven't been checked against measurements, and aren't rates of growth or etching.", "tables": [{"of": "From the surface before the step over the saddle.", "rates": [{"celsius": 100, "log10_per_second": {"r²SCAN+rVV10": 6.8, "HSE06-D3(BJ)": 5.6, "rev-vdW-DF2": 5.6, "RPBE": 1.1}, "spread_in_decades": 1.2}, {"celsius": 200, "log10_per_second": {"r²SCAN+rVV10": 7.9, "HSE06-D3(BJ)": 7.0, "rev-vdW-DF2": 7.0, "RPBE": 3.4}, "spread_in_decades": 0.9}, {"celsius": 300, "log10_per_second": {"r²SCAN+rVV10": 8.7, "HSE06-D3(BJ)": 7.9, "rev-vdW-DF2": 7.9, "RPBE": 4.9}, "spread_in_decades": 0.8}, {"celsius": 400, "log10_per_second": {"r²SCAN+rVV10": 9.2, "HSE06-D3(BJ)": 8.5, "rev-vdW-DF2": 8.5, "RPBE": 6.0}, "spread_in_decades": 0.7}]}, {"of": "Backwards from the path's end over the saddle.", "rates": [{"celsius": 100, "log10_per_second": {"r²SCAN+rVV10": 1.3, "HSE06-D3(BJ)": 1.1, "rev-vdW-DF2": 0.4, "RPBE": -0.1}, "spread_in_decades": 0.9}, {"celsius": 200, "log10_per_second": {"r²SCAN+rVV10": 3.7, "HSE06-D3(BJ)": 3.6, "rev-vdW-DF2": 3.0, "RPBE": 2.6}, "spread_in_decades": 0.7}, {"celsius": 300, "log10_per_second": {"r²SCAN+rVV10": 5.3, "HSE06-D3(BJ)": 5.2, "rev-vdW-DF2": 4.7, "RPBE": 4.3}, "spread_in_decades": 0.6}, {"celsius": 400, "log10_per_second": {"r²SCAN+rVV10": 6.4, "HSE06-D3(BJ)": 6.3, "rev-vdW-DF2": 5.9, "RPBE": 5.6}, "spread_in_decades": 0.5}]}]}, "notes": ["A separate search over sites and conformers found no product of this equation alone that lies more than 0.05 eV below this path's."], "states": {"about": "All of these are r²SCAN+rVV10's, unless a key names another method. An atom's number is its place in the cell, and a bonded neighbour is any atom within about 1.3 times the sum of the covalent radii, which at a saddle can be a mere contact. Energies count from the surface before the step, with any arriving gas far away. An imaginary wavenumber is from DFT's curvature along a direction that the optimiser's model gave, so its size is a lower limit. Bader's charges are left out where their basins were doubtful, and on a slab with covalent bonds between like atoms, where their signs can mislead. Löwdin's are on another scale, and are too positive by the electrons that their orbitals miss, as their mean shows. A slab's gap and edges are those of the whole thin slab at its k-points, surface states and underside included, so they aren't the material's own. Those points omit Γ, so they can overstate even the slab's gap, and serve only to compare states. The dipole is the whole cell's, and is positive where its positive end is on top.", "in_order": [{"state": "the surface before the step", "is": "a minimum", "energy_eV": 0.0, "lengths_Å": {"C75–Ge56": 4.15, "Zn73–Ge54": 4.44, "Zn73–C75": 1.94}, "bonded_neighbours_Å": {"Ge54": "Ge43 2.51, Ge46 2.52, Ge55 2.53", "Ge56": "Ge51 2.51, Ge48 2.52, Ge41 2.53", "Zn73": "C75 1.94, Ge49 2.37", "C75": "H80 1.09, H79 1.10, C74 1.53, Zn73 1.94"}, "loewdin_charges_e": {"Ge54": -0.12, "Ge56": -0.19, "Zn73": 1.08, "C75": -0.75, "mean of all atoms": 0.03}, "gap_eV": {"r²SCAN+rVV10": 0.56, "HSE06-D3(BJ)": 0.91}, "band_edges_from_the_vacuum_eV": {"r²SCAN+rVV10": {"highest_filled": -4.63, "lowest_empty": -4.07}, "HSE06-D3(BJ)": {"highest_filled": -4.77, "lowest_empty": -3.86}}, "dipole_e_Å": 0.12}, {"state": "the path's start", "is": "a minimum", "energy_eV": 0.12, "lengths_Å": {"C75–Ge56": 4.3, "Zn73–Ge54": 4.55, "Zn73–C75": 1.94}}, {"state": "the saddle", "is": "a saddle", "energy_eV": 0.41, "lengths_Å": {"C75–Ge56": 2.31, "Zn73–Ge54": 5.33, "Zn73–C75": 2.15}, "angles_deg": {"Zn73–C75–Ge56": 71, "C75–Zn73–Ge54": 99}, "imaginary_wavenumber_per_cm": 88, "bonded_neighbours_Å": {"Ge54": "Ge55 2.49, Ge46 2.52, Ge43 2.53", "Ge56": "C75 2.31, Ge48 2.48, Ge41 2.51, Ge51 2.58, Zn73 2.60", "Zn73": "C75 2.15, Ge49 2.36, Ge56 2.60, Ge41 2.81", "C75": "H79 1.09, H80 1.11, C74 1.52, Zn73 2.15, Ge56 2.31"}, "loewdin_charges_e": {"Ge54": -0.13, "Ge56": 0.04, "Zn73": 1.09, "C75": -0.6, "mean of all atoms": 0.03}, "gap_eV": {"r²SCAN+rVV10": 0.67, "HSE06-D3(BJ)": 1.02}, "dipole_e_Å": 0.31, "other_bonds_since_the_reactants": "Ge41–Zn73 formed"}, {"state": "the path's end", "is": "a minimum", "energy_eV": -0.46, "lengths_Å": {"C75–Ge56": 1.99, "Zn73–Ge54": 2.56, "Zn73–C75": 4.43}, "bonded_neighbours_Å": {"Ge54": "Ge46 2.46, Ge43 2.49, Ge55 2.63, Zn73 2.56", "Ge56": "C75 1.99, Ge48 2.47, Ge41 2.48, Ge51 2.57", "Zn73": "Ge49 2.51, Ge54 2.56", "C75": "H79 1.09, H80 1.09, C74 1.52, Ge56 1.99"}, "loewdin_charges_e": {"Ge54": -0.35, "Ge56": 0.27, "Zn73": 0.88, "C75": -0.47, "mean of all atoms": 0.03}, "gap_eV": {"r²SCAN+rVV10": 0.52, "HSE06-D3(BJ)": 0.87}, "dipole_e_Å": 0.21}]}, "structures": {"about": "Positions in Å of the reacting groups and the atoms that hold them, with the vacuum along +z. The slab is periodic in its plane, so two bonded atoms may be printed a cell apart. The minima and saddles are r²SCAN+rVV10's.", "the path's start": "Ge41 4.41 15.55 13.95; Ge43 4.16 9.98 14.12; Ge46 1.47 7.23 14.06; Ge48 1.46 12.69 14.04; Ge49 6.23 16.52 15.35; Ge51 5.27 11.69 15.62; Ge54 2.48 8.89 15.65; Ge55 0.74 10.51 14.87; Ge56 3.65 13.40 14.84; Zn73 4.60 16.43 17.05; C74 1.71 16.28 17.41; C75 3.04 16.08 18.15; H79 3.13 15.04 18.50; H80 3.09 16.71 19.04", "the saddle": "Ge41 4.41 15.49 13.79; Ge43 4.18 10.06 14.15; Ge46 1.47 7.23 14.08; Ge48 1.50 12.72 14.05; Ge49 6.21 16.44 15.22; Ge51 5.30 11.72 15.70; Ge54 2.47 8.94 15.64; Ge55 0.73 10.56 14.88; Ge56 3.57 13.55 15.14; Zn73 4.58 15.46 16.59; C74 1.65 15.39 16.93; C75 2.79 14.40 17.14; H79 2.43 13.37 17.26; H80 3.30 14.55 18.11", "the path's end": "Ge41 4.30 15.44 13.96; Ge43 4.31 10.08 14.02; Ge46 1.43 7.12 13.95; Ge48 1.56 12.66 14.08; Ge49 5.97 16.67 15.27; Ge51 5.25 11.70 15.71; Ge54 2.66 8.75 15.32; Ge55 0.75 10.53 15.01; Ge56 3.49 13.54 15.33; Zn73 4.33 18.34 16.20; C74 1.81 15.42 16.84; C75 2.80 14.28 17.04; H79 2.34 13.45 17.58; H80 3.67 14.60 17.62"}, "run_times": ["search for the lowest product with the learned potential PET-MAD and D3(BJ), 2 runs (87 atoms): 331 to 516 s each on 16 vCPUs (AMD EPYC).", "first guesses at the step's saddles with the learned potential PET-MAD and D3(BJ), 2 runs (87 atoms): 313 to 318 s each on 16 vCPUs (AMD EPYC, Intel Xeon).", "relaxations with a learned potential, and not DFT, 2 runs (87 atoms): 6 to 69 s each on one shared H100.", "checks of the proposed structures with the learned potential PET-MAD and D3(BJ), 3 runs (87 atoms): 21 to 195 s each on 8 vCPUs (AMD EPYC, Intel Xeon).", "r²SCAN+rVV10 relaxation in our DFT code, with the learned potential PET-MAD choosing the steps, 10 runs (72 to 87 atoms): 42 to 394 s each on 16 vCPUs (AMD EPYC, Intel Xeon).", "r²SCAN+rVV10 single point in our DFT code, with a search for lower electronic states, 13 runs (72 to 87 atoms): 122 to 386 s each on 16 vCPUs (AMD EPYC, AMD EPYC 9755, Intel Xeon, Intel Xeon 6975P-C).", "r²SCAN+rVV10 relaxation of a molecule in our DFT code, with the learned potential PET-MAD choosing the steps (15 atoms): 26 s on 8 vCPUs (AMD EPYC).", "r²SCAN+rVV10 single point of a molecule in our DFT code, with a search for lower electronic states (15 atoms): 30 s on 8 vCPUs (AMD EPYC).", "search for the step's paths with the learned potential PET-MAD and D3(BJ) (87 atoms): 1,612 s on 16 vCPUs (Intel Xeon).", "searches for saddles and their ends with a learned potential, and not DFT, 3 runs (87 atoms): 12 to 132 s each on one shared H100.", "turning groups about their bonds, with no energies: 3 s on 4 vCPUs (AMD EPYC).", "r²SCAN+rVV10 search for saddles and their ends in our DFT code, with the learned potential PET-MAD choosing the steps (87 atoms): 8,253 s on 16 vCPUs (Intel Xeon).", "rev-vdW-DF2 single point in our DFT code, with a search for lower electronic states (87 atoms): 469 s on 16 vCPUs (Intel Xeon).", "RPBE single point in our DFT code, with a search for lower electronic states (87 atoms): 378 s on 16 vCPUs (Intel Xeon Platinum 8259CL).", "HSE06-D3(BJ) single point in our DFT code, with a search for lower electronic states (87 atoms): 25 s on one H100.", "rev-vdW-DF2 single points on 2 structures in our DFT code, with a search for lower electronic states (87 atoms): 974 s on 16 vCPUs (Intel Xeon).", "RPBE single points on 2 structures in our DFT code, with a search for lower electronic states (87 atoms): 358 s on 16 vCPUs (AMD EPYC).", "HSE06-D3(BJ) single points on 2 structures in our DFT code, with a search for lower electronic states (87 atoms): 46 s on one H100.", "r²SCAN+rVV10 force constants by finite differences in our DFT code, 3 runs (87 atoms): 2,983 to 4,693 s each on 16 vCPUs (AMD EPYC, Intel Xeon)."]}